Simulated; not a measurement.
{"formula": "V4InC3", "space_group": "P6_3/mmc", "property": "optical response and colour of a metal", "method": {"name": "r²SCAN", "program": "dft", "known_error": "In our tests on 21 metals, its reflectance near 633 nm missed the measured one by 4 percentage points in the median, but by 19 to 28 in copper, TiN and AuAl₂, and in an earlier test by 38 in VN."}, "notes": ["The spectrum is that of independent particles, without local fields or spin–orbit coupling. The free electrons' damping isn't calculated, but taken as 0.1 eV. The transitions between bands are smeared by 0.1 eV, and their lifetimes, which would smooth peaks and dips, are left out.", "A reflectance is a flat surface's at normal incidence, and the colour is that of its mirror reflection in daylight. They and ε are means over polarisations. The film is free-standing and has that mean ε, and the sunlight is AM1.5G. The sphere is far smaller than the wavelength, and a value for a range is a mean over photon energy.", "The lowest plasmon is taken as the first energy at which ε₁ rises through zero with an ε₂ under 2, or under 5 if that zero is sharp. The strongest peak of energy loss can lie far higher. Over 8 eV ε₁ often grazes zero, so the plasmon can be many eV wide, and another zero could have counted. Its energy hasn't been tested against measurement."], "structure": {"cell": {"a": 2.951, "c": 23.315}, "sites": [["V", "4e", 0, 0, 0.1486], ["V", "4f", "1/3", "2/3", 0.0524], ["In", "2c", "1/3", "2/3", 0.25], ["C", "2a", 0, 0, 0], ["C", "4f", "1/3", "2/3", 0.6045]], "relaxed_in": "r²SCAN", "starting_structure": "a guess, made by putting other elements into a known structure and scaling its cell"}, "values": {"unscreened_plasma_energy_of_free_electrons_eV": 2.47, "least_unscreened_plasma_energy_over_polarisations_eV": 1.34, "polarisation_of_plasmon_and_onset": "across c", "lowest_plasmon_eV": 12.77, "interband_onset_eV": null, "reflectance_percent": {"450 nm": 52, "550 nm": 50, "633 nm": 58, "650 nm": 59}, "permittivity_at_633_nm": {"ε1": -1.5, "ε2": 24}, "interband_ε2": {"0.5 eV": 27, "0.75 eV": 28, "1 eV": 35, "1.25 eV": 57, "1.5 eV": 37, "2 eV": 22, "3 eV": 18, "5 eV": 14}, "plasmonic_quality_−ε1/ε2_at_633_nm": 0.06, "colour_CIELAB": {"L*": 77, "a*": 5, "b*": 0, "C*": 5}, "sunlight_absorbed_by_an_opaque_piece_percent": 43, "daylight_through_a_10_nm_film_percent": 23, "width_of_hyperbolic_range_eV": 0.0, "absorption_of_a_small_sphere_in_water_um2_per_um3": {"400 to 700 nm": 12, "700 to 1350 nm": 3.1}, "mean_interband_ε2_from_800_to_2500_nm": 37}, "ground_state": {"method": "r²SCAN", "program": "dft", "energy_above_hull_meV_per_atom": 35, "magnetic_order": "none"}, "notes_on_the_results": {"notes": ["The free electrons' plasma energy is 2.47 eV (2.9 across c and 1.3 along c). The plasmon is given for light polarised across c, where the crystal conducts best. That polarisation's ε₁ first rises through zero at 0.53 eV, but with an ε₂ of 27 that is too damped to count as a plasmon. The lowest zero that is sharp, or has little loss, is the plasmon at 12.77 eV.", "Up to 8 eV, the mean ε₂ of the transitions between bands has a local peak of 57 at 1.2 eV. For light polarised across c, the ε₂ of the transitions between bands is already over 1 at 0.3 eV, the lowest energy that is looked at, so no onset is given. A clear window, in which it stays under 1 just above the plasmon, is looked for only where the plasmon lies under 5 eV.", "At 633 nm, depending on the polarisation, it reflects 59% across c and 55% along c, a contrast of 5 points by the unrounded values.", "The absorption of a small sphere of it in water has no strong, clear peak between 0.5 and 5 eV, but rises to 38 μm² per μm³ by 5 eV. The sphere's plasmon needs ε₁ near −3.5 and a small ε₂.", "From 3.46 eV to 3.74 eV, ε₁ is negative for one polarisation and positive for another, and that is the widest of several such stretches. But to count as hyperbolic it has to be larger in size than ε₂ in both, and no such range is 0.05 eV wide. Within that stretch it comes nearest at 3.60 eV, where ε is 0.65 + 14i across c and −1.0 + 13i along c."]}, "run_times": {"this_property": ["r²SCAN single point with independent-particle optics (16 atoms, 450 k-points, 180 bands, k·p interpolation between the k-points): 98 s on 4 vCPUs (AMD EPYC)."]}}